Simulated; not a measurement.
{"formula": "K2SnSb2Se6", "space_group": "P-3", "property": "electric field gradients and quadrupole couplings", "method": {"name": "r²SCAN+rVV10", "program": "dft", "known_error": "In our tests on 74 crystals, 83 quadrupole couplings of various elements lay typically 10% from the measured ones, and within 25% four times in five, though small ones can be far off."}, "notes": ["The gradients are for atoms at rest. Vzz is the tensor's principal value of largest size. A coupling is the size of eQVzz/h, for the isotope's tabulated quadrupole moment Q (Stone, IAEA, INDC(NDS)-0833, 2021).", "Spin–orbit coupling is left out, which can move the gradients at and beside Sn and Sb. In our tests it moved some heavy elements' by next to nothing, and Bi's in Bi₂Se₃ by over half.", "The remaining notes are on the crystal's structure and ground state.", "Without spin–orbit coupling, a narrow gap in r²SCAN+rVV10 of a compound of Sb, Te, Hg or Tl can be too wide as well as too narrow."], "caution": "Some of these results are doubtful; see the notes after them.", "structure": {"cell": {"a": 7.176, "c": 7.472}, "sites": [["K", "2d", "1/3", "2/3", 0.429], ["Sn", "1a", 0, 0, 0], ["Sb", "2d", "1/3", "2/3", 0.962], ["Se", "6g", 0.0807, 0.3283, 0.7748]], "relaxed_in": "r²SCAN+rVV10", "starting_structure": "a calculated one, made by putting other elements into a structure from the Materials Project or the Crystallography Open Database and relaxing it with the learned potential PET-OMat"}, "values": {"sites": {"K": {"Vzz_1e21_V_per_m2": -0.58, "asymmetry": 0.0, "isotope": "39K", "quadrupole_coupling_size_MHz": 0.85, "highest_NQR_line_MHz": 0.425}, "Sn": {"Vzz_1e21_V_per_m2": -1.06, "asymmetry": 0.0}, "Sb": {"Vzz_1e21_V_per_m2": -23.3, "asymmetry": 0.0, "Vzz_axis": "along c", "isotope": "121Sb", "quadrupole_coupling_size_MHz": 306, "highest_NQR_line_MHz": 91.9}, "Se": {"Vzz_1e21_V_per_m2": -27.0, "asymmetry": 0.82}}}, "ground_state": {"method": "r²SCAN+rVV10", "program": "dft", "energy_above_hull_meV_per_atom": 8, "magnetic_order": "none"}, "notes_on_the_results": {"notes": ["By Löwdin's projections, Sb's p orbital along the axis of Vzz holds 1.06 electrons, and the two across it 0.79 each on average. These counts move charge from anions to cations, so they compare only between sites with like neighbours, and to about 0.03 electron. In our tests such counts followed large changes of a gradient, but not always those of about 10%.", "Where the asymmetry is near 1, Vzz's sign and axis say little."]}, "run_times": {"this_property": ["r²SCAN+rVV10 single point with electric field gradients (11 atoms, 135 k-points): 33 s on 4 vCPUs (Intel Xeon).", "r²SCAN+rVV10 single point (11 atoms, 135 k-points): 47 s on 4 vCPUs (Intel Xeon).", "Together these used 5.3 vCPU-minutes."]}}